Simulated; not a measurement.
{"formula": "SrHgAs2O7", "space_group": "P-1", "property": "dielectric response", "method": {"name": "r²SCAN perturbation theory, at 0 K", "program": "dft", "known_error": "In our tests against measurements, in r²SCAN, electronic permittivities of main-group and closed-shell compounds were typically 4% too high (65 crystals), and static ones under 20 were 4% off (85, mostly measured at room temperature)."}, "notes": ["The indices and the reflectance, at normal incidence, hold well below the gap and above the vibrations, and the polarisability is by Clausius and Mossotti's relation. A single permittivity is a mean over directions, and the single index and the reflectance follow from the mean electronic permittivity. The principal indices are listed lowest first, and the birefringence is their spread.", "Tensors have x along a and y in the plane of a and b, and a Born tensor is that of the atom at its site's listed position, with a row for each direction of the field. An element's sites are numbered in the structure's order.", "The listed frequencies are harmonic, at Γ and transverse, with each degenerate set given once. Stability away from Γ wasn't calculated.", "The values leave out spin–orbit coupling.", "The remaining notes are on the crystal's structure and ground state.", "The gap in r²SCAN is typically 20 to 30% too narrow, by our tests."], "values": {"static_permittivity": 10.9, "electronic_permittivity": 3.53, "ionic_permittivity": 7.37, "refractive_index": 1.88, "principal_refractive_indices": [1.84, 1.871, 1.924], "birefringence": 0.083, "reflectance_below_the_gap": 0.093, "electronic_polarisability_Å3_per_formula_unit": 16.9, "static_permittivity_tensor": [[13.9, -0.2, 0.04], [-0.2, 10.4, -0.13], [0.04, -0.13, 8.42]], "electronic_permittivity_tensor": [[3.7, 0, -0.02], [0, 3.39, -0.01], [-0.02, -0.01, 3.5]], "born_charges_e": [{"site": "Sr", "mean": 2.7, "tensor": [[2.38, -0.09, -0.03], [0.02, 2.63, 0.18], [-0.06, -0.01, 3.09]]}, {"site": "Hg", "mean": 2.61, "tensor": [[3.03, 0.06, 0], [0.11, 2.49, -0.19], [-0.02, -0.05, 2.3]]}, {"site": "As1", "mean": 3.59, "tensor": [[3.95, -0.14, -0.06], [-0.31, 3.46, 0.33], [0.15, 0.11, 3.38]]}, {"site": "As2", "mean": 3.52, "tensor": [[4.0, -0.01, 0.06], [-0.07, 2.97, -0.1], [-0.13, -0.09, 3.58]]}, {"site": "O1", "mean": -1.9, "tensor": [[-2.39, 0.59, 0.2], [0.52, -1.92, 0], [0.06, 0.03, -1.39]]}, {"site": "O2", "mean": -1.82, "tensor": [[-2.27, 0.43, -0.22], [0.31, -1.75, -0.09], [-0.17, -0.05, -1.44]]}, {"site": "O3", "mean": -1.77, "tensor": [[-1.2, -0.01, -0.06], [-0.02, -2.38, -0.4], [-0.09, -0.53, -1.72]]}, {"site": "O4", "mean": -1.7, "tensor": [[-1.49, -0.05, 0.07], [-0.08, -1.87, 0.41], [0.14, 0.67, -1.74]]}, {"site": "O5", "mean": -1.76, "tensor": [[-1.2, 0.03, -0.02], [0.04, -1.14, -0.06], [-0.04, -0.12, -2.95]]}, {"site": "O6", "mean": -1.73, "tensor": [[-2.36, -0.31, 0.15], [-0.14, -1.25, -0.08], [0.2, 0.06, -1.58]]}, {"site": "O7", "mean": -1.74, "tensor": [[-2.47, -0.49, -0.09], [-0.38, -1.25, 0.02], [-0.06, -0.01, -1.52]]}], "infrared_active_frequencies_cm-1": [53, 71, 98, 103, 122, 133, 144, 148, 168, 178, 193, 228, 254, 270, 314, 322, 351, 360, 365, 381, 400, 443, 506, 748, 769, 806, 828, 833, 872, 898], "permittivity_that_each_adds": [0.57, 0.32, 0.84, 1.01, 1.02, 0.25, 0.28, 0.29, 0.49, 0.07, 0.16, 0.17, 0.01, 0.05, 0.09, 0.11, 0.24, 0.02, 0.1, 0.33, 0.29, 0.01, 0.08, 0.1, 0.1, 0.13, 0.08, 0.04, 0.03, 0.07], "other_optical_frequencies_cm-1": [43, 60, 71, 74, 94, 101, 113, 124, 133, 141, 155, 163, 177, 212, 224, 265, 270, 319, 320, 347, 360, 367, 399, 409, 464, 524, 747, 769, 812, 824, 838, 881, 890], "highest_polar_longitudinal_frequency_cm-1": 939}, "structure": {"cell": {"a": 5.822, "b": 7.292, "c": 7.545, "alpha": 101.49, "beta": 89.76, "gamma": 98.96}, "sites": [["Sr", "2i", 0.1826, 0.2719, 0.4383], ["Hg", "2i", 0.189, 0.1736, 0.9066], ["As", "2i", 0.2912, 0.6678, 0.8792], ["As", "2i", 0.3152, 0.7755, 0.3174], ["O", "2i", 0.0859, 0.8065, 0.8655], ["O", "2i", 0.1089, 0.9141, 0.3235], ["O", "2i", 0.2192, 0.4488, 0.7621], ["O", "2i", 0.2583, 0.6308, 0.4622], ["O", "2i", 0.2896, 0.6237, 0.1011], ["O", "2i", 0.4107, 0.1085, 0.6588], ["O", "2i", 0.4399, 0.2239, 0.153]], "relaxed_in": "r²SCAN", "starting_structure": "a calculated one from the Materials Project"}, "ground_state": {"method": "r²SCAN", "program": "dft", "energy_above_hull_meV_per_atom": 0, "magnetic_order": "none"}, "notes_on_the_results": {"notes": ["Of the 7.37 that the ions add to the mean permittivity, 1.02 comes from the vibration at 122 cm⁻¹ (kinetic energy 42% O, 29% As, 18% Sr and 12% Hg), 1.01 from that at 103 cm⁻¹ (45% O, 26% As, 18% Sr and 11% Hg) and 0.84 from that at 98 cm⁻¹ (47% O, 29% Hg and 22% As). The lowest vibration that adds 0.1 or more is at 53 cm⁻¹ (53% Hg, 24% Sr, 12% As and 11% O), and adds 0.57. The polar vibrations' mean frequency, weighted by what each adds and taken over inverse squares, is 111 cm⁻¹.", "The lowest optical vibration's kinetic energy is 83% Hg, and the highest one's 83% O and 17% As.", "The structure's symmetry forbids piezoelectricity."]}, "run_times": {"this_property": ["r²SCAN DFPT Γ-point phonons, permittivity and Born charges with their ground state (22 atoms, 60 k-points, further k-points of its own for the field's response): 4.5 min on 16 vCPUs (Intel Xeon)."]}}